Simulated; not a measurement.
{"subject": "Diffusion of one Pd adatom on Al(111)", "series": ["Adatoms on Al(111), in which the adatom changes", "Pd adatoms on metals' close-packed faces, in which the substrate's metal changes"], "substrate": "The cell has Al₆₄ and one adatom, in 11.28 × 11.28 Å at 60°, and is 22.4 Å high. It was cut from the fcc crystal (a = 3.990 Å in r²SCAN+rVV10), with close-packed rows along x, and its lowest 32 atoms are held. The clean slab was relaxed in each semilocal method, also from one random shake, which found nothing lower by over 0.02 eV. No other reconstruction was tried, whatever the real face does.", "method": {"r²SCAN+rVV10": "Plane-wave PAW in the DFT code, with a cutoff of 450 eV (the middle of a smooth one), 3 × 3 k-points centred on Γ, Gaussian smearing of 0.15 eV extrapolated to zero, and a dipole correction. Sites and saddles were run without spin, unless a test of each found a lower magnetic state. Each site and saddle is converged to 0.03 eV/Å on DFT's own forces, and each saddle's DFT curvature along its path is negative or nearly zero, unless a doubt says otherwise. Forces had an SCF tolerance of 1e-6 eV an atom, which is looser than the default. Each energy had the default, and the program's search for lower electronic states.", "PBEsol": "Converged in the same way at its own lattice constant (+0.6%), with a cutoff of 420 eV. Its points began at r²SCAN+rVV10's, and it had no search of its own for other sites or paths.", "RPBE": "Converged in the same way at its own lattice constant (+1.9%), with a cutoff of 420 eV. Its points began at r²SCAN+rVV10's, and it had no search of its own for other sites or paths.", "search": "The learned potential PET-MAD-S v1.6.0 and then PET-OMAD-S v1.0.0, corrected to this case's 17 r²SCAN+rVV10 points, proposed the structures. From 6 unlike places it found 3 sites and traced 3 paths between sites, and 6 exchanges with one surface atom, of which DFT followed the lowest if it came within about 0.6 eV of the hops. Every energy here is DFT's, but which sites a saddle joins, and the stability of each point in other directions, rest on that corrected potential. An exchange that DFT didn't follow can still end far below the adatom's lowest site.", "left_out": "The energies have no zero-point or thermal part, and no spin–orbit coupling. The cell is neutral, and the surface has no defects but those named."}, "known_errors": ["Against 87 measured barriers on flat faces, mostly of metals, r²SCAN+rVV10's median error is 26% (0.08 eV), more often too high than too low, which misses our mark of 20%. Between cases that share an adatom or a substrate and differ by over 0.1 eV, it has the right order in 169 of 186 pairs, with a mean error of 47% of the mean difference. The measurements have errors too, and those of different laboratories sometimes differ severalfold. On the 67 that all three have, the median errors are 25% in r²SCAN+rVV10, 26% in PBEsol and 19% in RPBE.", "Against 26 measured adsorption energies of metal atoms, nearly all on metals, r²SCAN+rVV10's median error is 26% (0.53 eV; always guessing the measured median gives 15%), and it binds too strongly in 21. That misses our mark of 10%.", "A harder search from other starts, begun on another potential, was made for 24 random cases of this sort. It changed none of 31 barriers by over 0.03 eV, and 2 more had a value in only one of the searches. Rearranged structures are only met by chance, and it met one over 0.1 eV below the usual search's lowest in 1 of those cases. In one its lowest site was 1.6 eV (20%) higher.", "In 15 random cases on flat metals, two more layers with a finer k-mesh and more vacuum changed barriers by a mean of 0.01 eV (2% of their mean size) and at most 0.03 eV, and adsorption energies by a mean of 0.04 eV (1% or less of their mean size) and at most 0.14 eV. In 1 case the larger cell gave no barrier. In one more the two cells' lowest sites were unlike structures, 2.8 eV apart.", "In 11 random cases on flat metals, a wider cell changed barriers by a mean of 0.01 eV (3% of their mean size) and at most 0.07 eV, and adsorption energies by a mean of 0.04 eV (1% of their mean size) and at most 0.11 eV. In one more the two cells' lowest sites were unlike structures, 1.1 eV apart."], "meanings": "An adsorption energy is from the clean slab and the free atom, and is negative where the atom binds. A barrier for hopping is the highest saddle on the lowest route that was found from the adatom's lowest site to a copy of it, less that site's energy. A structure counts as rearranged, and not as a site, if an atom of the slab has left its place, or if the adatom lies over 2 Å below where it would touch the slab from above (by covalent radii).", "energies_eV": {"barrier for hopping, in the easiest direction": {"r²SCAN+rVV10": 0.057, "PBEsol": 0.036, "RPBE": 0.069}, "adsorption energy": {"r²SCAN+rVV10": -4.587, "PBEsol": -4.673, "RPBE": -3.712}}, "agreement_between_methods": ["The barrier for hopping spans 0.033 eV among these 3 methods, or 61% of their mean size.", "The adsorption energy spans 0.961 eV among these 3 methods, or 22% of their mean size.", "They agree on the sign of each energy that more than one of them gives."], "rates_per_second": {"about": "At 25, 100, 250 and 400 °C, for crossing one copy of that saddle from the site that its barrier counts from, by transition-state theory with no tunnelling or recrossing. Every method takes r²SCAN+rVV10's prefactors, which treat the adatom alone, on a held slab, as a quantum harmonic oscillator. The prefactors haven't been checked against measurements, and an error of 0.1 eV in a barrier changes a rate 49-fold at 25 °C and 5.6-fold at 400 °C.", "hopping, in the easiest direction": {"prefactor": "2.4e12, 2.4e12, 2.4e12, 2.4e12 (from vibrations of 3.0, 3.0 and 4.9 THz at the site, and 3.9 and 4.8 THz across the saddle)", "note": "The barrier is under 3 kT from 25 °C in r²SCAN+rVV10, PBEsol and RPBE. The motion is then no longer by separate hops, and the rate is only a scale.", "r²SCAN+rVV10": "2.6e11, 4.1e11, 6.8e11, 9.1e11", "PBEsol": "6.0e11, 7.9e11, 1.1e12, 1.3e12", "RPBE": "1.7e11, 2.8e11, 5.2e11, 7.4e11", "fastest_over_slowest": "3.6, 2.8, 2.1, 1.8"}}, "routes_in_r²SCAN+rVV10": {"barrier for hopping, in the easiest direction": "Routes of this height span the whole plane. On the corrected potential one of them has 4 moves, of 0.8, 0.8, 0.8 and 0.8 Å, and advances by (2.8, 0.0) Å."}, "sites_and_saddles_in_r²SCAN+rVV10": {"lowest site": {"place": "an fcc hollow (above no atom of the second layer)", "nearest_neighbours_A": "2 Al at 2.38, 1 Al at 2.39", "height_over_the_clean_slab's_outermost_atom_A": 1.68, "most_displaced_atom_of_the_slab": "Al, by 0.11 Å", "adatom's_Hirshfeld_moment_muB": 0.0, "change_in_the_work_function_eV": -0.1, "atoms_around_the_adatom_A": "Pd 0.00 0.00 0.00; Al -1.50 -0.87 -1.64; Al 0.00 1.73 -1.64; Al 1.50 -0.87 -1.64; Al 2.84 1.64 -1.67; Al -2.84 1.64 -1.67; Al 0.00 -3.28 -1.67"}, "saddle of the hop": {"energy_over_the_lowest_site_eV": 0.057, "place": "0.3 Å from a bridge", "nearest_neighbours_A": "2 Al at 2.34, 1 Al at 2.50", "height_over_the_clean_slab's_outermost_atom_A": 1.57, "most_displaced_atom_of_the_slab": "Al, by 0.23 Å", "adatom's_Hirshfeld_moment_muB": 0.0, "change_in_the_work_function_eV": -0.04, "adatom's_rough_share_of_the_motion_along_the_path": 0.67, "atoms_around_the_adatom_A": "Pd 0.00 0.00 0.00; Al -1.63 0.36 -1.63; Al 1.63 0.36 -1.63; Al 0.00 -2.06 -1.42; Al 0.00 2.66 -1.40; Al 0.00 -0.49 -3.86; Al 2.88 -2.15 -1.57; Al -2.88 -2.14 -1.57"}, "other site 1": {"energy_over_the_lowest_site_eV": 0.048, "place": "a bridge", "nearest_neighbours_A": "2 Al at 2.33, 1 Al at 2.65, 1 Al at 2.69", "height_over_the_clean_slab's_outermost_atom_A": 1.56, "most_displaced_atom_of_the_slab": "Al, by 0.26 Å", "adatom's_Hirshfeld_moment_muB": 0.0, "change_in_the_work_function_eV": -0.03, "atoms_around_the_adatom_A": "Pd 0.00 0.00 0.00; Al 0.85 -1.43 -1.64; Al -0.81 1.45 -1.64; Al -1.98 -1.15 -1.34; Al 2.00 1.16 -1.37; Al 0.72 0.42 -3.85; Al -0.69 -3.72 -1.56; Al -3.57 1.26 -1.56; Al 3.61 -1.24 -1.56; Al 0.73 3.74 -1.56"}}, "clean_surface": {"work_function_eV": {"r²SCAN+rVV10": 4.14, "PBEsol": 4.09, "RPBE": 3.94}}, "free_atom": {"moment_muB": {"r²SCAN+rVV10": 0.0, "PBEsol": 0.0, "RPBE": 0.0}}, "run_times": ["r²SCAN+rVV10 relaxation of a bulk metal in the DFT code (1 atoms): 7 s on 8 vCPUs (AMD EPYC).", "r²SCAN+rVV10 relaxation of a clean slab (64 atoms): 74 s on 16 vCPUs (AMD EPYC).", "search for sites and paths on the learned potential PET-MAD-S v1.6.0 (65 atoms): 204 s on 8 vCPUs (Intel Xeon).", "r²SCAN+rVV10 single points that steer the search in the DFT code, 6 runs (65 atoms): 39 to 177 s each on 16 vCPUs (AMD EPYC, AMD EPYC 9755, Intel Xeon).", "search for sites and paths on the learned potential PET-OMAD-S v1.0.0, corrected to the DFT points so far, 3 runs (65 atoms): 208 to 307 s each on 8 vCPUs (AMD EPYC).", "r²SCAN+rVV10 points that settle a minimum, and its search for lower states, in the DFT code, 2 runs (65 atoms): 157 to 312 s each on 16 vCPUs (Intel Xeon).", "r²SCAN+rVV10 points that settle a saddle, and its search for lower states, in the DFT code, 2 runs (65 atoms): 217 to 441 s each on 16 vCPUs (Intel Xeon).", "r²SCAN+rVV10 single point of a clean slab, with the search for lower states, in the DFT code (64 atoms): 85 s on 16 vCPUs (AMD EPYC).", "r²SCAN+rVV10 states of a free atom in the DFT code (1 atoms): 108 s on 8 vCPUs (AMD EPYC).", "r²SCAN+rVV10 single points for the adatom's vibrations in the DFT code, 2 runs (65 atoms): 90 to 126 s each on 16 vCPUs (AMD EPYC, AMD EPYC 9755).", "PBEsol relaxation of a bulk metal in the DFT code (1 atoms): 5 s on 8 vCPUs (AMD EPYC).", "PBEsol relaxation of a clean slab, 2 runs (64 atoms): 7 to 40 s each on 16 vCPUs (AMD EPYC).", "PBEsol single point of a clean slab, with the search for lower states, in the DFT code (64 atoms): 60 s on 16 vCPUs (AMD EPYC).", "PBEsol states of a free atom in the DFT code (1 atoms): 14 s on 8 vCPUs (AMD EPYC).", "PBEsol points that settle a minimum, and its search for lower states, in the DFT code, 2 runs (65 atoms): 68 to 76 s each on 16 vCPUs (AMD EPYC, Intel Xeon).", "PBEsol points that settle a saddle, and its search for lower states, in the DFT code, 2 runs (65 atoms): 94 to 171 s each on 16 vCPUs (Intel Xeon).", "RPBE relaxation of a bulk metal in the DFT code (1 atoms): 6 s on 8 vCPUs (AMD EPYC).", "RPBE relaxation of a clean slab, 2 runs (64 atoms): 7 to 44 s each on 16 vCPUs (AMD EPYC).", "RPBE single point of a clean slab, with the search for lower states, in the DFT code (64 atoms): 57 s on 16 vCPUs (AMD EPYC).", "RPBE states of a free atom in the DFT code (1 atoms): 18 s on 8 vCPUs (AMD EPYC).", "RPBE points that settle a minimum, and its search for lower states, in the DFT code, 2 runs (65 atoms): 68 to 118 s each on 16 vCPUs (AMD EPYC, Intel Xeon).", "RPBE points that settle a saddle, and its search for lower states, in the DFT code, 2 runs (65 atoms): 99 to 114 s each on 16 vCPUs (Intel Xeon)."]}